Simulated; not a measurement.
{"formula": "Nb2RuAu", "space_group": "I4/mmm", "property": "orbital make-up of the electronic states", "method": {"name": "r²SCAN, with Löwdin's projections of the states", "program": "our DFT code", "known_error": "In our tests on 61 crystals, our DFT code and VASP agreed within 0.05 eV on a centre and 1 point on a share nine times in ten, but another choice of orbitals often changes a share by 10 to 60% of itself, and typically moves a centre by 0.1 eV, or by 0.3 for an early metal's d and 0.7 for a metal's p."}, "notes": ["Our DFT code projects the states on free atoms' orbitals, made orthogonal by Löwdin's method, and our own script averages over energy, so counts and shares are approximate.", "A shell's centre is the mean energy of the middle 80% of its filled states, over all its element's atoms, and its marks are the means around their 10% and 90% points. Its count includes its share of the bonds, so a formally empty shell has one too.", "Energies are from the Fermi level, and states are counted down to −12 eV, or −17 for Nb 4d. A shell may have gaps between its marks, so its centre is a mean and needn't be a level. Weight in a distant band can pull a mark far out, and the centre too.", "Densities of states are of both spins, and are converged to about 5%, except beside narrow peaks and in dips. Those at the Fermi level are averaged over about 0.1 eV, so beside a steep edge they take in its tail.", "The rest of the states lies in shells that aren't named, such as most elements' outer s, or in no orbital, as between the atoms. Most metals' empty p shells aren't projected on, so their neighbours' counts and shares take in part of that weight.", "These states are calculated without spin–orbit coupling, which would split Au 5d."], "values": {"filled_shells": {"Nb 4d": {"electrons_per_atom": 4.2, "centre_eV": -2.33, "lower_mark_eV": -5.9, "upper_mark_eV": -0.5}, "Ru 4d": {"electrons_per_atom": 7.3, "centre_eV": -2.4, "lower_mark_eV": -4.8, "upper_mark_eV": -0.9}, "Au 5d": {"electrons_per_atom": 9.4, "centre_eV": -5.78, "lower_mark_eV": -6.4, "upper_mark_eV": -3.5}}, "states_at_the_fermi_level_per_eV_per_atom": 0.76, "mean_states_per_eV_per_atom_in_ranges_from_the_fermi_level": {"−1.5 to 0 eV": 0.93, "−0.3 to 0 eV": 0.72, "0 to 0.3 eV": 0.67, "0 to 1.5 eV": 0.8}, "shares_at_the_fermi_level_percent": {"Nb 4d": 64, "Ru 4d": 22, "Au 5d": 3, "the rest": 12}, "states_at_the_fermi_level_per_eV_per_atom_of_its_element": {"Nb 4d": 0.96, "Ru 4d": 0.65, "Au 5d": 0.09}}, "structure": {"cell": {"a": 4.037, "c": 8.017}, "sites": [["Nb", "4d", 0, 0.5, 0.25], ["Ru", "2a", 0, 0, 0], ["Au", "2b", 0, 0, 0.5]], "relaxed_in": "r²SCAN", "starting_structure": "a calculated one from the Alexandria database"}, "ground_state": {"method": "r²SCAN", "program": "our DFT code", "energy_above_hull_meV_per_atom": 48, "magnetic_order": "none"}, "notes_on_the_results": {"notes": ["Within 1.5 eV of the Fermi level the density of states, per eV and atom and averaged over about 0.1 eV, is highest (1.46) at +1.25 eV. Within 1.5 eV of the Fermi level it is lowest (0.47) at +0.45 eV."]}, "run_times": {"this_property": ["Our DFT code, r²SCAN single point with density of states (4 atoms, 10×10×10 k-mesh, 18×18×18 k-mesh for the density of states): 25 s on 4 vCPUs (AMD EPYC)."]}}